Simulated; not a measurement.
{"formula": "C18H16N2", "space_group": "P-1", "property": "orbital make-up of the electronic states", "method": {"name": "r²SCAN+rVV10, with Löwdin's projections of the states", "program": "our DFT code", "known_error": "In our tests on 61 crystals, our DFT code and VASP agreed within 0.05 eV on a centre and 1 point on a share nine times in ten, but another choice of orbitals often changes a share by 10 to 60% of itself, and typically moves a centre by 0.1 eV, or by 0.3 for an early metal's d and 0.7 for a metal's p."}, "notes": ["Our DFT code projects the states on free atoms' orbitals, made orthogonal by Löwdin's method, and our own script averages over energy, so counts and shares are approximate.", "A shell's centre is the mean energy of the middle 80% of its filled states, over all its element's atoms, and its marks are the means around their 10% and 90% points. Its count includes its share of the bonds, so a formally empty shell has one too.", "Energies are from the valence-band top, and states are counted down to −12 eV. A shell may have gaps between its marks, so its centre is a mean and needn't be a level. Weight in a distant band can pull a mark far out, and the centre too.", "The shares of the highest filled and the lowest empty state are means over any states that are degenerate with them. Those within 0.3 eV can differ, since a flatter band nearby can outweigh that state.", "The rest of the states lies in shells that aren't named, such as most elements' outer s, or in no orbital, as between the atoms.", "The remaining notes are on the crystal's structure and ground state.", "In a crystal of molecules, the gap in r²SCAN+rVV10 was typically 35 to 45% narrower than by G₀W₀ in our tests."], "caution": "Some of these results are doubtful; see the notes after them.", "structure": {"cell": {"a": 5.02, "b": 11.614, "c": 12.114, "alpha": 109.88, "beta": 100.35, "gamma": 101.22}, "sites": [["C", "2i", 0.0292, 0.0808, 0.4089], ["C", "2i", 0.0558, 0.1855, 0.2759], ["C", "2i", 0.0888, 0.7437, 0.6355], ["C", "2i", 0.1057, 0.813, 0.5475], ["C", "2i", 0.1205, 0.2061, 0.176], ["C", "2i", 0.126, 0.0861, 0.3043], ["C", "2i", 0.1727, 0.4246, 0.904], ["C", "2i", 0.216, 0.314, 0.9366], ["C", "2i", 0.2575, 0.1275, 0.1071], ["C", "2i", 0.2651, 0.0078, 0.2356], ["C", "2i", 0.2978, 0.4243, 0.8047], ["C", "2i", 0.3107, 0.5082, 0.7451], ["C", "2i", 0.3307, 0.0294, 0.1368], ["C", "2i", 0.382, 0.2479, 0.8512], ["C", "2i", 0.4198, 0.3232, 0.7732], ["C", "2i", 0.4273, 0.6106, 0.3771], ["C", "2i", 0.4424, 0.695, 0.3185], ["C", "2i", 0.45, 0.4902, 0.6542], ["H", "2i", -0.0054, 0.7509, 0.4531], ["H", "2i", 0.0307, 0.3569, 0.4124], ["H", "2i", 0.014, 0.2502, 0.9264], ["H", "2i", 0.0672, 0.2823, 0.152], ["H", "2i", 0.2149, 0.5859, 0.7708], ["H", "2i", 0.2699, 0.148, 0.7954], ["H", "2i", 0.298, 0.746, 0.6831], ["H", "2i", 0.322, 0.8525, 0.5479], ["H", "2i", 0.3069, 0.142, 0.0285], ["H", "2i", 0.3204, 0.9327, 0.2607], ["H", "2i", 0.3293, 0.3498, 0.0327], ["H", "2i", 0.3173, 0.6226, 0.4478], ["H", "2i", 0.3468, 0.7731, 0.3439], ["H", "2i", 0.4387, 0.9701, 0.0819], ["H", "2i", 0.4131, 0.7492, 0.0966], ["H", "2i", 0.4667, 0.5553, 0.6077], ["N", "2i", 0.052, 0.5098, 0.9537], ["N", "2i", 0.0558, 0.994, 0.4507]], "relaxed_in": "r²SCAN+rVV10", "starting_structure": "a measured one from the Crystallography Open Database"}, "values": {"filled_shells": {"C 2p": {"electrons_per_atom": 2.8, "centre_eV": -4.98, "lower_mark_eV": -9.4, "upper_mark_eV": -1.6}, "H 1s": {"electrons_per_atom": 0.7, "centre_eV": -5.81, "lower_mark_eV": -10.2, "upper_mark_eV": -3.1}, "N 2p": {"electrons_per_atom": 3.3, "centre_eV": -3.55, "lower_mark_eV": -8.2, "upper_mark_eV": -0.2}}, "shares_within_0.3_eV_of_the_valence_band_top_percent": {"N 2p": 53, "C 2p": 34, "H 1s": 3, "the rest": 10}, "shares_within_0.3_eV_of_the_conduction_band_bottom_percent": {"C 2p": 79, "N 2p": 12, "H 1s": 6, "the rest": 3}, "shares_of_the_highest_filled_state_percent": {"C 2p": 64, "N 2p": 30, "H 1s": 6, "the rest": 1}, "shares_of_the_lowest_empty_state_percent": {"C 2p": 79, "N 2p": 11, "H 1s": 6, "the rest": 4}}, "ground_state": {"method": "r²SCAN+rVV10", "program": "our DFT code", "energy_above_hull_meV_per_atom": 180, "magnetic_order": "none"}, "notes_on_the_results": {"notes": ["What a shell has below the lowest energy that is counted, as in the 2s bands of N, O and F, is left out, so its count can be short. That limit may run through a band here, so the marks and centres of H 1s may depend on it.", "The remaining notes are on the crystal's structure and ground state.", "Its volume ends 6% smaller than in the measured structure from which it began. The calculation leaves out thermal and zero-point expansion."]}, "run_times": {"this_property": ["Our DFT code, r²SCAN+rVV10 single point with density of states (72 atoms, 54 k-points, 360-point k-mesh for the density of states): 6.2 min on 16 vCPUs (Intel Xeon)."]}}